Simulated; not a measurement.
{"formula": "BaMnBr5", "space_group": "C2/c", "property": "magnetic ground state among collinear orders", "method": {"name": "r²SCAN+U+rVV10 (U = 1.7 eV on Mn)", "program": "dft", "known_error": "On oxides and halides with a U in our tests, it told rightly whether a magnet has a net moment or is an antiferromagnet in 158 of 184, missed measured ordered moments by 0.3 μB on average, and gave an order to 10 of 11 that really have none. Its competing phases and elements may have used any of our builds. Put on one zero, their energies agreed within 0.13 meV per atom in nine of ten, but about one magnetic run in fifty ended in another state."}, "notes": ["The moments are spins alone, and a site's is that within a sphere whose radius is about 0.4 of its atom's shortest bond.", "A label such as Br2 counts that element's sites, in the structure's order.", "In our tests on five chlorides and bromides, the gap in r²SCAN with a U was up to 1.5 eV too narrow."], "caution": "Some of these results are doubtful; see the notes after them.", "values": {"magnetic_order": "antiferromagnetic", "kind_of_order_is_decided_in_this_method": true, "net_moment_μB_per_formula_unit": 0.0, "site_moments_μB": {"Mn": [3.97, -3.97], "Br2": [0.06, -0.06], "Br3": [0.07, -0.07]}, "list_of_orders": [{"order": "the ground state's order (spins opposed in all of the Mn–Mn pairs at 5.86 Å and all at 6.70 Å)", "energy_meV_per_magnetic_atom": -24}, {"order": "spins opposed in all of the Mn–Mn pairs at 5.86 Å and none at 6.70 Å", "energy_meV_per_magnetic_atom": -21}, {"order": "spins opposed in all of the Mn–Mn pairs at 5.86 Å and half at 6.70 Å", "energy_meV_per_magnetic_atom": -21}, {"order": "spins opposed in half of the Mn–Mn pairs at 5.86 Å and all at 6.70 Å", "energy_meV_per_magnetic_atom": -11.7}, {"order": "parallel spins", "energy_meV_per_magnetic_atom": 0}]}, "structure": {"cell": {"a": 11.544, "b": 6.795, "c": 11.712, "beta": 116.26}, "sites": [["Ba", "4e", 0, 0.4696, 0.25], ["Mn", "4a", 0, 0, 0], ["Br", "4e", 0, 0.9623, 0.25], ["Br", "8f", 0.1246, 0.3071, 0.5468], ["Br", "8f", 0.198, 0.1893, 0.1177]], "relaxed_in": "r²SCAN+U+rVV10 (U = 1.7 eV on Mn)", "starting_structure": "a calculated one from the Alexandria database"}, "ground_state": {"method": "r²SCAN+U+rVV10", "program": "dft", "energy_above_hull_meV_per_atom": 77}, "notes_on_the_results": {"notes": ["By their coarse meshes of k-points, the list's energies can be several meV off.", "Spins are opposed in all of the Mn–Mn pairs at 5.86 Å and in all at 6.70 Å. The spins form alternating (1 0 −1) layers, 4.9 Å apart. The pairs that Br bridges at over 140° are Mn–Br–Mn at 5.86 Å (170°), all opposed.", "This is the lowest state found from eight collinear starts. The list's distances and energies, per Mn, are from rougher runs with fewer k-points, on the structure relaxed from parallel spins. With the full k-points, and relaxed only where that promised a gain, this state lies 24 meV per Mn below parallel spins. Relaxing this order promised next to no gain, so its structure is the one to which the parallel start relaxed. The list leaves out further states, from −10.8 up.", "The electrons with a U may settle in several states, and this is the lowest that a search found in this cell."]}}